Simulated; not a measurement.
{"formula": "HfZr3O8", "space_group": "I-42m", "property": "Bader charges", "method": {"name": "r²SCAN, with Bader's analysis of the density", "program": "our DFT code", "known_error": "In our tests on over 100 crystals, our DFT code's and VASP's mean charges of an element differed by 0.01 e in the median, and by about 0.3 e at most, in perchlorates, where our DFT code's match a calculation with all the electrons."}, "notes": ["A Bader charge is not an oxidation state: in a salt it's usually smaller, and in an alloy it also counts how the atoms share the space.", "Our own script averages the atoms' charges, and gives any maximum of the density on a bond between two like atoms of a non-metal or metalloid to those atoms.", "The values leave out spin–orbit coupling.", "The remaining notes are on the crystal's structure and ground state.", "The gap in r²SCAN is typically 20 to 30% too narrow, by our tests."], "values": {"mean_charges_e": {"Hf": 2.74, "Zr": 2.7, "O": -1.36}, "mean_basin_volumes_Å3": {"Hf": 9.8, "Zr": 9.8, "O": 12.0}}, "structure": {"cell": {"a": 5.084, "c": 10.444}, "sites": [["Hf", "2a", 0, 0, 0], ["Zr", "2b", 0, 0, 0.5], ["Zr", "4d", 0, 0.5, 0.25], ["O", "8i", 0.2487, 0.2487, 0.098], ["O", "8i", 0.2501, 0.2501, 0.8487]], "relaxed_in": "r²SCAN", "starting_structure": "an ordered model of a disordered alloy, made by putting other elements into a structure from the Materials Project or the Crystallography Open Database and relaxing it with the learned potential PET-OMat"}, "ground_state": {"method": "r²SCAN", "program": "our DFT code", "energy_above_hull_meV_per_atom": 32, "magnetic_order": "none"}, "run_times": {"this_property": ["Our DFT code, r²SCAN single point with Bader charges (12 atoms, 288 k-points): 13 s on 4 vCPUs (AMD EPYC)."]}}